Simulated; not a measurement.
{"formula": "Sr2ZnZrS5", "space_group": "Cmc2_1", "property": "piezoelectric response", "method": {"name": "r²SCAN, from the Berry phases and stresses of strained cells, the Born charges and the vibrations at Γ, at 0 K", "program": "dft", "known_error": "In our tests of r²SCAN on three crystals like wurtzite, d₃₃ was 2 to 20% from the measured one, and a soft crystal's coefficients, or those whose electrons' and atoms' parts largely cancel, can be much further off."}, "notes": ["The coefficients are the independent ones of one domain, in Voigt's notation, with x along a and y in the plane of a and b. e is for a held strain, and d for a free crystal. Both change sign in the inverted crystal.", "The remaining notes are on the crystal's structure and ground state.", "The gap in r²SCAN is typically 20 to 30% too narrow, by our tests."], "caution": "Some of these results are doubtful; see the notes after them.", "values": {"largest_longitudinal_e_C_per_m2": 0.46, "largest_longitudinal_d_pC_per_N": 6.5, "largest_shear_d_pC_per_N": 5.3, "size_of_hydrostatic_d_pC_per_N": 6.2, "largest_longitudinal_g_mV_m_per_N": 43.3, "largest_thickness_coupling_k2_percent": 2.0, "largest_shear_thickness_coupling_k2_percent": 0.5, "largest_clamped_film_e31f_C_per_m2": 0.24, "largest_harvesting_figure_GPa": 0.4, "e_C_per_m2": {"e15": 0.07, "e24": -0.06, "e31": 0.13, "e32": 0.27, "e33": 0.46}, "d_pC_per_N": {"d15": 1.9, "d24": -2.2, "d31": -0.6, "d32": 0.3, "d33": 6.5}, "elastic_constants_GPa": {"C11": 127, "C12": 29.2, "C13": 29.8, "C22": 79.8, "C23": 40.3, "C33": 71.5, "C44": 27.7, "C55": 35.7, "C66": 34.8}}, "structure": {"cell": {"a": 3.896, "b": 17.251, "c": 12.275}, "sites": [["Sr", "4a", 0, 0.1079, 0], ["Sr", "4a", 0, 0.1251, 0.371], ["Zn", "4a", 0, 0.4451, 0.237], ["Zr", "4a", 0, 0.2106, 0.6656], ["S", "4a", 0, 0.0595, 0.6343], ["S", "4a", 0, 0.2851, 0.0246], ["S", "4a", 0, 0.3045, 0.3075], ["S", "4a", 0, 0.3546, 0.6798], ["S", "4a", 0, 0.4999, 0.4029]], "relaxed_in": "r²SCAN", "starting_structure": "a calculated one from the Alexandria database"}, "ground_state": {"method": "r²SCAN", "program": "dft", "energy_above_hull_meV_per_atom": 20, "magnetic_order": "none"}, "notes_on_the_results": {"notes": ["The longitudinal e is largest in size along c, at +0.46 C/m². Of that, −0.06 comes from the electrons with the atoms held, and +0.52 from the atoms' shifts.", "A plate's most nearly longitudinal thickness vibration has a coupling k² of up to 2.0%, with the plate's normal along c. Along it, the static permittivity with the cell held is 16.7, and the stiffness against stretching is 71 GPa. A shear thickness vibration's k² is up to 0.5%, with the normal along (x, y, z) = (0.46, 0.00, 0.89). Its motion is along (x, y, z) = (0.76, 0.00, −0.64), with an e of 0.18 C/m² in size and a stiffness at zero field of 32.4 GPa. The static permittivity along that normal is 22.3.", "In a film that its substrate holds in the plane, the transverse coefficient e₃₁,f, which is the charge on its faces for a stretch in the plane, is up to 0.24 C/m² in size, with the film's normal along (x, y, z) = (0.00, 0.77, 0.64). With that normal, e₃₁,f is +0.24 C/m² for a stretch along (x, y, z) = (0.00, −0.64, 0.77), against +0.02 for one across that. Of the +0.24, +0.05 comes from the electrons with the atoms held, and +0.19 from the atoms' shifts. The harvesting figure e₃₁,f²/ε is up to 0.40 GPa, with the normal along (x, y, z) = (0.00, 0.77, 0.64), where the film's relative permittivity is 16.2.", "In size, the largest longitudinal d is 6.5 pC/N, along c. The largest voltage coefficient g of a plate with electrodes on its faces, which is d over the free crystal's permittivity, both along its normal, is 43.3 mV m/N, along c. The largest shear coefficient of any cut is 5.3 pC/N in size, with the field along (x, y, z) = (0.00, 0.54, 0.84), and the shear in a plane that contains the field. The hydrostatic coefficient, which is the polarisation that an equal pressure on all sides gives, is 6.2 pC/N in size. For a field along the polar axis, in whichever sense gives the larger result, the least of the three principal strain coefficients is −0.6 pC/N. That is no further from zero than its error of 0.8 pC/N, so its sign isn't settled."]}, "run_times": {"this_property": ["r²SCAN DFPT Γ-point phonons, permittivity and Born charges with their ground state (18 atoms, 81 k-points, further k-points of its own for the field's response): 2.3 min on 16 vCPUs (AMD EPYC).", "r²SCAN single point with Berry-phase polarisation, 7 runs (18 atoms, 243 k-points): 18 to 29 s each on 16 vCPUs (AMD EPYC), summing to 2.9 min.", "Together these used 84 vCPU-minutes."]}}